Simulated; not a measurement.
{"formula": "Ge2WF8", "space_group": "P-1", "property": "band gap and magnetic moments under pressure", "method": {"name": "r²SCAN+U+rVV10 (U = 3 eV on W), from cells of slightly less and more volume with the shape and atoms relaxed, at 0 K", "program": "dft", "known_error": "In our tests of r²SCAN on nine mostly stiff crystals without moments, the gap's dE/d ln V was on average 1.0 eV from the measured one and its dE/dP 7 meV per GPa, though a soft crystal's error per GPa can be many times that, and those tests say nothing of a magnet's slopes."}, "notes": ["Its molecules, chains or layers are only weakly bound to one another, so the modulus, and any slope per GPa, is rough.", "The slopes leave out spin–orbit coupling, which can change them.", "The remaining notes are on the crystal's structure and ground state.", "The magnetic orders were compared without spin–orbit coupling, which is strong on W, and can change which is lowest.", "r²SCAN+U+rVV10 can choose the wrong magnetic order, or give one to a crystal that really has none.", "With a U, an order of the d orbitals can distort a crystal far more than it really does."], "caution": "Some of these results are doubtful; see the notes after them.", "values": {"gap_slope_with_pressure_meV_per_GPa": -7.1, "gap_slope_with_log_volume_eV": 0.12, "least_direct_gap_slope_with_log_volume_eV": -0.01, "log_moment_slope_with_log_volume": 0.03, "hydrostatic_bulk_modulus_GPa": 16.7}, "structure": {"cell": {"a": 4.687, "b": 5.586, "c": 7.011, "alpha": 107.67, "beta": 103.78, "gamma": 100.91}, "sites": [["Ge", "2i", 0.1662, 0.6741, 0.3876], ["W", "1a", 0, 0, 0], ["F", "2i", 0.0533, 0.634, 0.8652], ["F", "2i", 0.1185, 0.1458, 0.7975], ["F", "2i", 0.1784, 0.3698, 0.522], ["F", "2i", 0.413, 0.1309, 0.1877]], "relaxed_in": "r²SCAN+U+rVV10 (U = 3 eV on W)", "starting_structure": "a calculated one from the Alexandria database"}, "ground_state": {"method": "r²SCAN+U+rVV10", "program": "dft", "energy_above_hull_meV_per_atom": 37, "band_gap_eV": 2.44, "band_gap_with_spin_orbit_eV": 2.46, "magnetic_order": "antiferromagnetic", "kind_of_order_is_decided_in_this_method": false}, "notes_on_the_results": {"notes": ["With 2% less and more volume (steps of 0.02 in ln V), and the shape and atoms relaxed, in the same magnetic order, the pressure changes by +0.37 and −0.29 GPa, which is a bulk modulus of 16.7 GPa. Each 1% of volume changes a by 0.62%, b by 0.02% and c by 0.32%, and the angles too.", "The r²SCAN+U+rVV10 gap changes by −3 meV when squeezed and by +2 meV when stretched, so dE/d ln V is 0.12 eV and dE/dP is −7.1 meV per GPa.", "The least direct gap changes by 0 meV when squeezed and by −1 meV when stretched, so its dE/d ln V is −0.01 eV and its dE/dP is 0.7 meV per GPa.", "The integral of the spin density's size, which is 0.19 μB per atom, changes by −0.06% when squeezed and by +0.05% when stretched, so d ln m/d ln V is 0.03.", "A slope of under 1 eV in the volume is within the method's error, so even its sign is unsure.", "The remaining notes are on the crystal's structure and ground state.", "The crystal's relaxation began in space group C2/m with 11 atoms in the primitive cell, and didn't keep that symmetry.", "The magnetic order is undecided, since the lowest states are too close to rank with confidence.", "The gap depends on the order: in r²SCAN+U+rVV10 and on the same k-points, another state, with a net moment of 2.0 μB per formula unit, has a gap that is 0.14 eV narrower.", "The gap in r²SCAN+U+rVV10 may be too narrow, but a U on Mo or W can also open a gap in a crystal that is really a metal."]}, "run_times": {"this_property": ["r²SCAN+U+rVV10 relaxation in a fixed cell, 9 runs (22 atoms, 120 k-points, spin-polarised): from 33 s (1 step) to 1.7 min (7 steps) on 16 vCPUs (AMD EPYC), summing to 11 min.", "r²SCAN+U+rVV10 single point with band energies, 3 runs (22 atoms, 120 k-points, spin-polarised): from 30 s (bands at 38 k-points) to 41 s (bands at 78 k-points) on 16 vCPUs (AMD EPYC), summing to 1.8 min.", "Together these used 3.3 vCPU-hours."]}}